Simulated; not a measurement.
{"formula": "BaCl2·H2O", "space_group": "Pnma", "property": "point defect", "of": {"defect": "K on Ba's site"}, "method": {"name": "r²SCAN supercell at one k-point, searched from several starting structures in PBEsol, corrected for its size, and set against HSE06's band edges", "program": "VASP 6.6.1, with our DFT code for the band edges and the permittivity, and pydefect 0.10.1 for the correction", "known_error": "Twenty-four acceptors' levels were 0.26 eV from measured ones on average, and mostly too deep, and localised holes were up to 0.8 eV too deep; formation energies were 0.5 eV off for Schottky and Frenkel pairs, nearly all in halides, and a like calculation of neutral oxygen vacancies was 0.8 eV off."}, "notes": ["Charges from +1 to −1 were calculated, in a supercell of 72 atoms whose images lie 10.2 Å apart. There, at one mean-value k-point, away from Γ, VASP relaxed ten defect structures with PBEsol, and then, with r²SCAN, the best at each charge that the defect held. A relaxation stops, often at its first step in the second functional, once it is predicted to gain under 4 meV more in the first or 8 meV in the second, and that gain is counted. One that runs out of steps may have up to 50 meV left. The size correction (after Kumagai and Oba) uses a static permittivity of 7.0 to 11.5 by axis.", "The remaining notes are on the crystal's structure and ground state.", "The gap in r²SCAN is typically 20 to 30% too narrow, by our tests."], "caution": "Some of these results are doubtful; see the notes after them.", "structure": {"cell": {"a": 11, "b": 4.515, "c": 9.124}, "sites": [["Ba", "4c", 0.1916, 0.25, 0.1013], ["O", "4c", 0.1535, 0.25, 0.5912], ["H", "4c", 0.0824, 0.25, 0.6551], ["H", "4c", 0.1185, 0.25, 0.494], ["Cl", "4c", 0.3783, 0.25, 0.8297], ["Cl", "4c", 0.3967, 0.25, 0.377]], "relaxed_in": "r²SCAN", "starting_structure": "a calculated one from the Materials Project"}, "values": {"host_band_gap_eV": 6.62, "stable_charges": [0, -1], "further_charges_may_be_stable": true, "transition_levels": [{"charges": "0/-1", "above_valence_band_eV": 1.59, "below_conduction_band_eV": 5.03, "kind": "hole localised at the defect"}], "formation_energy_with_fermi_level_at_valence_band_top_eV": {"0": 1.34, "-1": 2.93}, "formation_energy_with_fermi_level_in_mid_gap_eV": -0.37, "growth_for_these_energies": {"favours_the_defect": "most", "chemical_potentials_from_elements_at_0_K_eV": {"K": -3.28, "Ba": -6.45}, "in_equilibrium_with": ["Cl₂ gas at 1000 K and 1 bar", "solid BaCl₂ from the Materials Project", "solid KCl from the Materials Project"]}, "unpaired_electrons": {"0": 1, "-1": 0}, "capture_of_a_carrier": {"charge_before": 0, "captures": "electron", "zero_phonon_line_eV": 5.03, "relaxation_energy_eV": 1.94, "mean_phonon_energy_meV": 31, "huang_rhys_factor": 62.2, "classical_barrier_to_nonradiative_capture_eV": 1.22, "emission_peak_if_radiative_eV": 3.08, "emission_width_at_300_K_eV": 0.79}}, "ground_state": {"method": "r²SCAN", "program": "our DFT code", "energy_above_hull_meV_per_atom": 1, "magnetic_order": "none"}, "notes_on_the_results": {"notes": ["Aligned by the mean electrostatic potential, HSE06's valence-band top lies 0.56 eV below r²SCAN's, and its conduction-band bottom 0.16 eV above r²SCAN's, whose gap is 5.89 eV with the supercell's settings. Unless it is said below, a deep level stays put while those edges move, so its depth changes by that edge's shift.", "At the level (0/−1) the hole is localised on a pair of Cl that were 3.84 Å apart. Its energy is taken from the orbital that it empties, in the distorted cell with that orbital filled, since r²SCAN would spread it out, and moves with the valence-band top from r²SCAN to HSE06. It isn't known whether the defect can turn positive, since no starting structure put a second hole into the first one's distortion.", "At a charge of −1, it has 2 O at 2.84 Å, 4 H at 2.91 to 3.45 Å and 7 Cl at 3.21 to 3.56 Å, where Ba had 2 O at 2.83 Å, 7 Cl at 3.17 to 3.38 Å and 4 H at 3.23 to 3.39 Å. At a charge of 0 the defect has the localised hole. It is shared by two Cl, which close from 3.84 to 2.71 Å and hold 52% and 45% of its orbital.", "These energies put the crystal 1 meV per atom above its competing phases of other formulas, which is within the functional's error, so it is taken as level with them, which narrows the chemical potentials' range or fixes them.", "At a charge of 0 the defect can capture an electron from the conduction-band bottom, which frees 5.03 eV. The atoms then move, by 9.5 amu^½ Å in mass-weighted distance, and give 1.94 eV to phonons, so the emission peaks at 3.08 eV. Of that relaxation, 0.39 eV is the correction for the cell's size, mostly for the ions' polarisation beyond it. The motion and its forces are only those within the cell. By the forces that set off that motion, the phonons' mean energy is 31 meV, and so the Huang–Rhys factor is 62. That makes the band 0.58 eV wide at half its height in the cold, and 0.79 eV at 300 K. The two states' parabolas cross 1.2 eV up, which is the classical barrier to capture without light. Any error in HSE06's gap passes into these energies. Stiff modes rule the phonons' mean energy, so the Huang–Rhys factor is a lower bound. The electron is taken from its band's edge, though by this method it first traps itself in this crystal, by 0.91 eV, which would lower the zero-phonon line by as much. In our tests in GaN, this method's emission peaks were 0.15 to 0.9 eV too low.", "By this method a hole also traps itself in the perfect crystal, by 1.04 eV, so no more than the rest of its depth binds it to the defect.", "With the Fermi level at the valence-band top, the formation energy is 3.53 eV at a charge of +1. By these runs that charge is never stable, and in a larger cell the defect may not keep it.", "Cl₂, H₂ and O₂ are taken as no richer than at 1000 K and 1 bar, and all else is at 0 K. With the Fermi level less than 3.68 eV below the conduction-band bottom its energy is below zero, so it would form until it had pushed the Fermi level back.", "Only the nearest neighbours are listed, so longer bonds may be left out. HSE06 often makes so wide a gap too narrow, by a few tenths of an eV or, in the widest, by over 2 eV, so levels may lie further from one edge or both than is given, and one just inside the true gap may be missed. The edges' error also passes into the formation energies of charged states, and of those with a shallow or localised carrier."]}, "run_times": {"this_property": ["Our DFT code, r²SCAN single point (24 atoms, 24 k-points): 13 s on 4 vCPUs (AMD EPYC).", "Our DFT code, HSE06 single point with band energies (24 atoms, 12 k-points, bands at 2 k-points): 88 s on 16 vCPUs (AMD EPYC).", "Our DFT code, r²SCAN single point with band energies (24 atoms, 48 k-points, bands at 4 k-points): 22 s on 4 vCPUs (AMD EPYC).", "Our DFT code, r²SCAN DFPT Γ-point phonons, permittivity and Born charges with their ground state (24 atoms, 24 k-points, further k-points of its own for the field's response): 49 s on 16 vCPUs (AMD EPYC).", "pydefect, finite-size charge corrections, 22 runs: 2 to 3 s each on 4 vCPUs (AMD EPYC), summing to 47 s.", "Its runs, timed or not, include those on the perfect crystal, and any on an element, but not those behind its hull of competing phases."]}}